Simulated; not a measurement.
{"material": "ZnO with Be on 25% of the cation sites, stress-free", "series": ["ZnO with 12 X on cation sites, in a cell of 48 formula units, stress-free: the element X changes", "ZnO with n Be on cation sites, in a cell of 48 formula units, stress-free: the number n changes"], "method": "Plane-wave PAW DFT in our DFT code, with static nuclei, in a neutral periodic cell of 48 formula units, Zn36Be12O48. Structures were searched with the learned potential PET-MAD, which also proposed the steps, and relaxed on r²SCAN+rVV10's forces at the k-point (¼, ¼, ¼). Values in r²SCAN, PBEsol and LDA are each relaxed again in that functional, on its own lattice, and HSE06's are single points on the r²SCAN+rVV10 structures. Energies, gaps and charges are taken on four k-points that include Γ, after a search for lower electronic states, which also tries spin in the main method, and in the others if the gap is narrow. A gap is between the last filled and the first empty level there, a defect's included. The smooth cutoff is centred at 570 eV, or 510 eV in HSE06. The cell's size and c/a are free, and it keeps its hexagonal or cubic shape. The cations are in one fixed quasi-random arrangement. Coordinations are Hoppe's effective ones, with their weighted bond lengths. The layered structure is the wurtzite's own cell, relaxed with each column's mean buckling held at zero, so it needn't be a minimum. Rock salt and zinc blende have a quasi-random arrangement of their own. Two cells' levels are lined up by the mean electrostatic potential at their O atoms. There is no vibrational, surface or interface energy.", "known_errors": ["The checks against measurements give mean differences, for r²SCAN+rVV10 unless another method is named. Our marks were set beforehand. A value's is in brackets, and changes between compositions or stresses have to be within 50% of their size, with 80% going the right way.", "The lattice constant a, against AlScN and GaScN films: 0.8% off on 13 values (mark 1%); the changes are 31% off; 9 of 9 go the right way. This met our marks.", "The ratio c/a, against AlScN, AlBN, GaScN and ZnMgO films: 0.9% off on 20 values (mark 1.5%); the changes are 33% off; 12 of 12 go the right way. This met our marks.", "The HSE06 gap, against AlScN, AlBN, AlYN and ZnMgO films: 12% off on 13 values (mark 10%); the changes are 39% off; 7 of 8 go the right way. This missed our marks.", "The dopant's share past which rock salt is lower than wurtzite, against where it first appears in films: 33% off on 4 values (mark 25%). This missed our marks. It's 49% against 35 to 40% in AlScN, 37% against 58% in ZnMgO, and 19% against 30% in AlCrN.", "Other dopants weren't checked, nor the effects of vacancies or strain.", "VASP's r²SCAN+rVV10 differs by 1% on 7 energies (of 339 meV per formula unit on average).", "In undoped crystals, on 33 energies (of 350 meV per formula unit on average), the differences from the RPA are 3% for r²SCAN+rVV10, 5% for r²SCAN, 9% for PBEsol, 6% for LDA and 4% for HSE06.", "A doped cell's stress-free phases are searched twice, the second time harder. So a lower form may remain.", "Another quasi-random arrangement of the dopants changed 36 energies between phases by 5% on average, and 27 meV per formula unit at most."], "doubts": ["Some of these results are doubtful; see the notes after them."], "energy_over_the_wurtzite_phase_meV_per_formula_unit": {"layered hexagonal (held flat)": {"r²SCAN+rVV10": 180.9, "r²SCAN": 180.2, "PBEsol": 183.9, "LDA": 196.9, "HSE06": 179.4, "methods_agree_on_the_sign": "yes"}, "rock salt": {"r²SCAN+rVV10": 326.0, "HSE06": 368.5, "methods_agree_on_the_sign": "yes among these, but there is no value in r²SCAN, PBEsol and LDA"}, "zinc blende": {"r²SCAN+rVV10": 12.4, "r²SCAN": 13.3, "PBEsol": 9.5, "LDA": 8.2, "HSE06": 18.6, "methods_agree_on_the_sign": "yes"}}, "lowest_of_these": {"r²SCAN+rVV10": "wurtzite", "r²SCAN": "wurtzite", "PBEsol": "wurtzite", "LDA": "wurtzite", "HSE06": "wurtzite"}, "changes": {"from": "ZnO, stress-free", "the layered hexagonal (held flat) phase's energy over the wurtzite phase's, in meV per formula unit": {"r²SCAN+rVV10": 73.3, "r²SCAN": 61.4, "PBEsol": 62.2, "LDA": 72.5, "HSE06": 48.2, "methods_agree_on_the_sign": "yes"}, "the rock salt phase's energy over the wurtzite phase's, in meV per formula unit": {"r²SCAN+rVV10": 174.3, "HSE06": 105.1, "methods_agree_on_the_sign": "yes among these, but there is no value in r²SCAN, PBEsol and LDA"}, "the zinc blende phase's energy over the wurtzite phase's, in meV per formula unit": {"r²SCAN+rVV10": -5.0, "r²SCAN": -4.7, "PBEsol": -4.5, "LDA": -5.0, "HSE06": -4.3, "methods_agree_on_the_sign": "yes"}, "the wurtzite phase's gap, in eV": {"r²SCAN+rVV10": 0.88, "r²SCAN": 0.86, "PBEsol": 0.84, "LDA": 0.88, "HSE06": 0.85, "methods_agree_on_the_sign": "yes"}, "the wurtzite phase's last filled and first empty levels, in eV": {"HSE06": [-0.21, 0.64]}}, "phases": {"wurtzite": {"search": "PET-MAD relaxed 51 starts, of which 51 kept this phase, and r²SCAN+rVV10 refined 2.", "r²SCAN+rVV10": {"a_A": 3.089, "c_A": 4.976, "c_over_a": 1.611, "mean_u": 0.3802, "least_and_most_buckling_of_a_column_A": [0.51, 0.82], "volume_per_cation_site_A3": 20.55, "by_element": {"Zn": {"coordination": 4.0, "bond_A": 1.958, "bader_charge_e": 1.28}, "Be": {"coordination": 3.9, "bond_A": 1.686, "bader_charge_e": 1.76}, "O": {"coordination": 3.4, "bond_A": 1.843, "bader_charge_e": -1.41}}}, "r²SCAN": {"a_A": 3.097, "c_A": 4.99}, "PBEsol": {"a_A": 3.092, "c_A": 4.991}, "LDA": {"a_A": 3.054, "c_A": 4.937}, "gap_eV": {"r²SCAN+rVV10": 2.09, "r²SCAN": 2.12, "PBEsol": 1.56, "LDA": 1.69, "HSE06": 3.42}}, "layered hexagonal (held flat)": {"r²SCAN+rVV10": {"a_A": 3.211, "c_A": 4.622, "c_over_a": 1.439, "mean_u": 0.5, "least_and_most_buckling_of_a_column_A": [0.0, 0.0], "volume_per_cation_site_A3": 20.63, "by_element": {"Zn": {"coordination": 4.0, "bond_A": 1.98, "bader_charge_e": 1.31}, "Be": {"coordination": 3.0, "bond_A": 1.608, "bader_charge_e": 1.76}, "O": {"coordination": 2.8, "bond_A": 1.793, "bader_charge_e": -1.42}}}, "r²SCAN": {"a_A": 3.21, "c_A": 4.687}, "PBEsol": {"a_A": 3.212, "c_A": 4.656}, "LDA": {"a_A": 3.181, "c_A": 4.564}, "gap_eV": {"r²SCAN+rVV10": 2.1, "r²SCAN": 2.15, "PBEsol": 1.6, "LDA": 1.74, "HSE06": 3.36}, "last_filled_and_first_empty_levels'_shifts_from_the_wurtzite_phase_eV": {"HSE06": [0.04, -0.02]}}, "rock salt": {"search": "PET-MAD relaxed 67 starts, of which 54 kept this phase, and r²SCAN+rVV10 refined 6.", "r²SCAN+rVV10": {"a_A": 4.222, "volume_per_cation_site_A3": 18.82, "by_element": {"Zn": {"coordination": 5.3, "bond_A": 2.09, "bader_charge_e": 1.33}, "Be": {"coordination": 3.2, "bond_A": 1.605, "bader_charge_e": 1.76}, "O": {"coordination": 3.2, "bond_A": 1.835, "bader_charge_e": -1.44}}}, "gap_eV": {"r²SCAN+rVV10": 2.04, "HSE06": 3.24}, "last_filled_and_first_empty_levels'_shifts_from_the_wurtzite_phase_eV": {"HSE06": [0.2, 0.02]}}, "zinc blende": {"search": "PET-MAD relaxed 51 starts, of which 51 kept this phase, and r²SCAN+rVV10 refined 2.", "r²SCAN+rVV10": {"a_A": 4.344, "volume_per_cation_site_A3": 20.49, "by_element": {"Zn": {"coordination": 4.0, "bond_A": 1.957, "bader_charge_e": 1.28}, "Be": {"coordination": 4.0, "bond_A": 1.685, "bader_charge_e": 1.76}, "O": {"coordination": 3.5, "bond_A": 1.843, "bader_charge_e": -1.4}}}, "r²SCAN": {"a_A": 4.356}, "PBEsol": {"a_A": 4.352}, "LDA": {"a_A": 4.3}, "gap_eV": {"r²SCAN+rVV10": 1.94, "r²SCAN": 1.98, "PBEsol": 1.42, "LDA": 1.55, "HSE06": 3.26}, "last_filled_and_first_empty_levels'_shifts_from_the_wurtzite_phase_eV": {"HSE06": [0.03, -0.12]}}}, "r²SCAN+rVV10_structure_of_the_wurtzite_phase": {"cell_A": [[9.266, 0.0, 0.0], [0.0, 10.699, 0.0], [0.0, 0.0, 9.951]], "fractional_positions": {"Zn": "0.0080 0.9866 0.9981; 0.1817 0.2439 0.9926; 0.9952 0.1729 0.2467; 0.1701 0.4253 0.2571; 0.0093 0.9964 0.5011; 0.1794 0.2483 0.5075; 0.0048 0.1628 0.7504; 0.1816 0.4199 0.7410; 0.0018 0.5062 0.0073; 0.0056 0.6741 0.2375; 0.1818 0.9114 0.2481; 0.0033 0.5055 0.4928; 0.1849 0.7484 0.4992; 0.0112 0.6704 0.7611; 0.1898 0.9131 0.7541; 0.3390 0.1637 0.2444; 0.4986 0.4226 0.2478; 0.4860 0.2528 0.5106; 0.3401 0.5038 0.9903; 0.4902 0.7544 0.0079; 0.4968 0.9083 0.2472; 0.4886 0.7467 0.4958; 0.4902 0.9177 0.7559; 0.8264 0.2481 0.0037; 0.6569 0.1770 0.2345; 0.6546 0.0058 0.4975; 0.8293 0.2547 0.4938; 0.6512 0.1721 0.7598; 0.8274 0.4175 0.7489; 0.6539 0.4896 0.0100; 0.8245 0.7528 0.0041; 0.8228 0.9155 0.2457; 0.6562 0.4981 0.4958; 0.8291 0.7495 0.4992; 0.6507 0.6540 0.7491; 0.8252 0.9152 0.7582", "Be": "0.1863 0.7523 0.0008; 0.3467 0.0002 0.9980; 0.4935 0.2409 0.9882; 0.3358 0.0045 0.5026; 0.3379 0.1663 0.7534; 0.4899 0.4119 0.7502; 0.3418 0.6583 0.2480; 0.3374 0.5036 0.4984; 0.3359 0.6640 0.7496; 0.6532 0.0060 0.0053; 0.8309 0.4271 0.2547; 0.6645 0.6598 0.2558", "O": "0.0033 0.9950 0.1955; 0.1699 0.2560 0.1895; 0.0047 0.1702 0.4440; 0.1907 0.4258 0.4577; 0.0069 0.9862 0.6992; 0.1900 0.2387 0.7059; 0.9995 0.1615 0.9469; 0.1662 0.4175 0.9375; 0.9819 0.4944 0.2036; 0.1994 0.7391 0.1745; 0.0070 0.6786 0.4341; 0.1944 0.9249 0.4472; 0.0004 0.5007 0.6893; 0.1932 0.7370 0.6939; 0.0235 0.6906 0.9602; 0.1983 0.9070 0.9532; 0.3392 0.0009 0.1606; 0.4898 0.2616 0.1534; 0.3356 0.1443 0.4380; 0.4733 0.4228 0.4429; 0.3385 0.0244 0.6745; 0.4734 0.2610 0.7047; 0.3519 0.1497 0.9267; 0.4954 0.3926 0.9207; 0.3340 0.5196 0.1854; 0.5011 0.7260 0.2062; 0.3338 0.6423 0.4188; 0.4757 0.9235 0.4448; 0.3543 0.5126 0.6849; 0.4768 0.7434 0.6949; 0.3202 0.6755 0.9209; 0.5011 0.9323 0.9539; 0.6583 0.0042 0.1711; 0.8283 0.2789 0.2000; 0.6543 0.1758 0.4306; 0.8315 0.4241 0.4216; 0.6597 0.0028 0.6910; 0.8294 0.2442 0.6903; 0.6446 0.1584 0.9568; 0.8319 0.4205 0.9419; 0.6819 0.5092 0.2071; 0.8073 0.7383 0.2002; 0.6612 0.6676 0.4226; 0.8293 0.9226 0.4413; 0.6386 0.4788 0.6925; 0.8279 0.7407 0.6968; 0.6567 0.6612 0.9431; 0.8052 0.9311 0.9543"}}, "notes_on_the_results": {"doubts": ["In r²SCAN, the rock salt phase distorted past our own limit of 0.40 Å rms. It ended 0.41 Å rms from that lattice's sites.", "In PBEsol, the rock salt phase distorted past our own limit of 0.40 Å rms. It ended 0.58 Å rms from that lattice's sites.", "In LDA, the rock salt phase distorted past our own limit of 0.40 Å rms. It ended 0.52 Å rms from that lattice's sites."]}, "run_times": ["one phase's search with PET-MAD, and its r²SCAN+rVV10 relaxations in our DFT code, 6 runs (96 atoms): 110 to 1,286 s each on 8 vCPUs (AMD EPYC, Intel Xeon).", "one route's r²SCAN+rVV10 relaxations and elastic bands in our DFT code, with starts and steps from PET-MAD (96 atoms): 686 s on 8 vCPUs (AMD EPYC).", "r²SCAN+rVV10 single points in our DFT code, with a search for lower electronic states and Bader charges (96 atoms): 903 s on 8 vCPUs (Intel Xeon).", "the phases, bands and saddle relaxed again in r²SCAN, in our DFT code, with steps from PET-MAD (96 atoms): 492 s on 8 vCPUs (Intel Xeon).", "r²SCAN single points in our DFT code, with a search for lower electronic states (96 atoms): 123 s on 8 vCPUs (Intel Xeon).", "the phases, bands and saddle relaxed again in PBEsol, in our DFT code, with steps from PET-MAD (96 atoms): 429 s on 8 vCPUs (Intel Xeon).", "PBEsol single points in our DFT code, with a search for lower electronic states (96 atoms): 140 s on 8 vCPUs (Intel Xeon).", "the phases, bands and saddle relaxed again in LDA, in our DFT code, with steps from PET-MAD (96 atoms): 331 s on 8 vCPUs (Intel Xeon).", "LDA single points in our DFT code, with a search for lower electronic states (96 atoms): 85 s on 8 vCPUs (Intel Xeon).", "HSE06 single points in our DFT code, with a search for lower electronic states (96 atoms): 762 s on 16 vCPUs (AMD EPYC)."]}